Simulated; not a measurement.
{"formula": "Tm4N2S3", "space_group": "C2/m", "property": "relaxed structure and formation energy", "method": {"name": "r²SCAN", "program": "our DFT code", "known_error": "On compounds of trivalent lanthanides with 4f in the core in our tests, it missed measured volumes by 1.5% and five formation enthalpies by 0.1 eV per atom on average. Its competing phases and elements may have used any of our builds. Put on one zero, their energies agreed within 0.13 meV per atom in nine of ten, but about one magnetic run in fifty ended in another state."}, "notes": ["A learned potential took the relaxation's first steps, and DFT finished it. No distortion of lower symmetry was looked for, except any that an order of spins or orbitals brings, so the crystal may be unstable against one.", "The hull is built from a list of measured and predicted phases of these elements, in the same method. Most of those were relaxed by a learned potential and then loosely by DFT, which in a few left the potential's cell as it was.", "A label such as Tm1 counts that element's sites, in the structure's order.", "Tm is calculated as trivalent, with its 4f electrons held in the core, so their moment and levels are left out. Its PAW file is pslibrary's, regenerated with an added f projector that was set by agreement with VASP.", "Holding 4f in the core leaves false steps in formation energy from one lanthanide to the next. The energy above the hull mostly cancels these steps. A frozen 4f shell overstates the lanthanides' contraction. In our r²SCAN tests against measured cells, insulators' volumes were typically 2% too large with Pr or Nd and 1 to 2% too small with Dy to Tm, against 0.5% too large with Y, La or Lu. Tm's empty 4f level may really lie below the conduction band, and narrow the gap.", "The gap in r²SCAN is typically 20 to 30% too narrow, by our tests."], "values": {"formation_energy_eV_per_atom": -2.293, "energy_above_hull_meV_per_atom": 0, "band_gap_eV": 1.79, "gap_is_direct": false, "least_direct_gap_eV": 1.84, "density_g_per_cm3": 7.35, "volume_Å3_per_atom": 20.08, "magnetic_order_without_4f_moments": "none", "dimensions_of_bonding": 3, "is_polar": false, "nearest_neighbours_Å": {"Tm–N": 2.11, "Tm–S": 2.67}, "neighbours": {"Tm1": "3 N (1 at 2.19 and 2 at 2.27 Å) and 3 S (1 at 2.83 and 2 at 2.87 Å)", "Tm2": "1 N at 2.11 Å and 5 S (2 at 2.67, 2 at 2.75 and 1 at 3.00 Å) [TmNS₅ octahedron, uneven bonds, angles 82 to 106°]", "N": "4 Tm (1 at 2.11, 1 at 2.19 and 2 at 2.27 Å)", "S1": "6 Tm (4 at 2.75 and 2 at 2.83 Å)", "S2": "5 Tm (2 at 2.67, 2 at 2.87 and 1 at 3.00 Å)"}, "shortest_distances_of_other_pairs_Å": {"Tm–Tm": 3.28}, "lowest_mixture_of_other_formulas": [{"formula": "Tm2S3", "space_group": "Ia-3", "share_of_atoms": 0.556, "formation_energy_eV_per_atom": -2.407, "structure_is_from": "the Materials Project"}, {"formula": "TmN", "space_group": "Fm-3m", "share_of_atoms": 0.444, "formation_energy_eV_per_atom": -2.136, "structure_is_from": "the Materials Project"}], "energy_above_that_mixture_meV_per_atom": -6}, "structure": {"cell": {"a": 12.671, "b": 3.75, "c": 9.663, "beta": 128.07}, "sites": [["Tm", "4i", 0.2385, 0, 0.3518], ["Tm", "4i", 0.4369, 0, 0.1467], ["N", "4i", 0.3573, 0, 0.6379], ["S", "2a", 0, 0, 0], ["S", "4i", 0.1741, 0, 0.7833]], "relaxed_in": "r²SCAN", "before_relaxation": {"source": "a calculated one, made by putting other elements into a structure from the Materials Project or the Crystallography Open Database and relaxing it with the learned potential PET-OMat", "space_group": "C2/m", "cell": {"a": 12.69, "b": 3.769, "c": 9.736, "beta": 128.07}, "sites": [["Tm", "4i", 0.2389, 0, 0.3521], ["Tm", "4i", 0.4361, 0, 0.1456], ["N", "4i", 0.357, 0, 0.6378], ["S", "2a", 0, 0, 0], ["S", "4i", 0.1735, 0, 0.7829]]}}, "notes_on_the_results": {"notes": ["Through its 3 N and 3 S, Tm1 shares edges with 9 Tm, and corners with 4 Tm (Tm–N/S–Tm 136 to 180°). Through its 1 N and 5 S, Tm2 shares edges with 10 Tm, and corners with 5 Tm (Tm–N/S–Tm 136 to 180°).", "The formation energy is relative to hcp Tm (taken without spin, though weak 5d moments would lower that metal by about 25 meV per atom in r²SCAN with 4f frozen), N₂ molecules and orthorhombic S₈.", "Learned potentials relaxed some other structures of this formula and put them higher, and DFT didn't calculate them, so one may still be lower. The nearest are in space groups Pnnm and C2/c, and are estimated to lie about 55 and 55 meV per atom higher.", "The relaxed crystal is itself among the listed phases, one built by analogy with a form of Y₄N₂S₃.", "No moments survive from a start with parallel spins.", "The band gap is indirect, from the zone-boundary point k = (1, 0, −0.5) to the zone-boundary point k = (1, 0, 0). The least direct gap lies at the zone-boundary point k = (1, 0, −0.5). Here k is in the reciprocal axes of the conventional cell."]}, "run_times": {"relaxation_and_ground_state": ["Our DFT code, r²SCAN single point, 2 runs (9 atoms): 7 s (48 k-points, spin-polarised) and 7 s (225 k-points) on 4 vCPUs (AMD EPYC).", "Our DFT code, r²SCAN relaxation (9 atoms, 48 k-points, 6 steps): 6 s on 4 vCPUs (AMD EPYC).", "Our DFT code, r²SCAN single point with band energies, 3 runs (9 atoms, 48 k-points): from 5 s (bands at 39 k-points) to 15 s (bands at 116 k-points) on 4 vCPUs (AMD EPYC), summing to 26 s.", "Together these used 3.1 vCPU-minutes."]}}